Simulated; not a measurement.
{"material": "amorphous SiO₂/largely crystalline HfO₂ with an oxide layer of Be, at 10.9×10¹⁴ cations/cm²", "family": "thinner and thicker dipole layers between amorphous silica and largely crystalline hafnia", "design": {"dopant": "Be", "codopant": null, "share": 50, "cations": 12}, "added_cations_1e14_per_cm2": {"Be": 10.88}, "method": "Learned potentials made this structure. NEP89 quenched the two films, and PET-MAD relaxed them, and then, with every mass set to 25 u, melted the middle of the stack at 5000 K, held it at 3200 K for 4.5 ps, cooled it to 1400 K in 9 ps and then to 100 K, and relaxed it. r²SCAN at 500 eV (PAW, Γ point, dipole correction) then relaxed it for up to 12 steps, towards 0.12 eV/Å. Atoms tagged 0 stayed where the potentials put them, and those tagged 2 moved as one body. The undoped stacks' and crystalline oxides' values were calculated beforehand in the DFT code, with the same PAW files. A threshold shift is the vacuum step of a blank, which is the same stack with a layer of HfO₂, less this stack's. The blank's layer has as many cations as this one. What HSE06 adds to the blank is taken from a blank with eight. No cell was tested for whether bonds still join the silica to the hafnia.", "check_against_measurements": "At this dose the method failed its check. With La, Al and Y, mean shifts from the blank were 0.37 V off, where predicting no shift gives 0.29, though the three came out in the measured order. From the stack with no layer, which wasn't the check's zero, they were 0.20 V off. The measured values were interpolated or scaled from other doses, and the other elements and quantities are unchecked at this one. No measured shift was compared for Be.", "limits": "There is no silicon channel, gate metal or fixed charge, and the layer was put at the interface by hand. The potentials have no explicit long-range electrostatics. PET-MAD's energies favour large dipoles more than r²SCAN's do, so it probably exaggerates differences between layers. The slab's free faces can set its gap. The melt's height is fixed by an assumed volume for each oxide, which the added thickness mostly repeats.", "note": "This is one small glass. Its step scatters from glass to glass by 0.6 to 1.2 V, depending on the layer, so only the mean of many is a prediction. A state's shares are as the DFT code divides it among the atoms, and another division would give other shares.", "zero_of_the_shifts": "The blank only adds HfO₂ to HfO₂, which should shift nothing, yet its vacuum step lies 0.41 ± 0.05 V from that of the stack with no layer, for an unknown cause. So the zero of these shifts is unsure by about that much, and those from the blank were mostly more negative than the measured ones. This layer's mean shift is negative from the blank and positive from the stack with no layer, so the calculation doesn't show which way it moves a threshold.", "threshold_shift_of_all_cells_V": {"mean": -0.054, "standard_error": 0.084, "cells": 128, "mean_from_the_stack_with_no_layer": 0.356}, "r2SCAN": {"vacuum_step_hafnia_less_silica_eV": -1.079, "slab_gap_eV": 3.986, "highest_filled_state_shares": {"O": 0.94, "Si": 0.01, "Hf": 0.03, "Be": 0.02}, "lowest_empty_state_shares": {"O": 0.41, "Si": 0.0, "Hf": 0.59, "Be": 0.0}, "threshold_shift_V": -0.648, "largest_force_left_eV_per_angstrom": 0.037, "dopants": {"Be": {"effective_coordination_number": 3.11, "oxygen_bond_angstrom": 1.561, "share_of_its_oxygens_on_Si": 0.31, "share_of_its_oxygens_on_Hf": 0.65}}, "Si_O_Si_bridges": 42, "oxygens_on_one_Si": 11, "O_O_bonds": 0}, "structure_from_the_learned_potentials": {"cell_angstrom": [10.5, 10.5, 28.0], "elements": "O O O Si O Si Si Si Si O O O Si O O Si O O Si O Si O O Si O Si O Si O Si O O O O O Si O O Si O Si O O O O O O Si O O O O O O O Si O Si Si Si Si O Si O O O O O Si O O O O Hf O Hf Hf O O O O O O O O O Hf Hf O O O Hf O Hf O O O O Hf O Hf O O O Hf O Hf Hf O O O O Hf Hf Hf O Hf Hf O Hf O O O Hf Hf Hf O O O Hf O Hf O O O O O O O O Hf O O O O Be Be Be O Be O Be O Be O O O Be Be O Be O O O Be Be O Be", "tags": "101001111001011111000011000010001111110101010010000100011110101101010100221221221222211121211122222122112111212212211112111122121221112121111222111111111111111111111111", "positions_angstrom": [[4.617, 3.487, 11.338], [8.64, 5.703, 7.518], [2.419, 9.851, 9.047], [5.654, 4.928, 6.708], [6.681, 10.021, 8.818], [6.029, 0.974, 9.074], [9.269, 5.946, 12.758], [4.49, 5.077, 10.984], [1.768, 4.904, 9.229], [6.353, 4.644, 8.155], [8.553, 8.902, 7.4], [9.612, 4.447, 12.298], [1.719, 0.686, 8.499], [4.083, 1.596, 15.834], [9.256, 5.943, 14.363], [8.532, 1.173, 10.539], [4.687, 1.153, 9.946], [9.488, 2.459, 10.45], [2.967, 1.622, 5.93], [2.766, 3.223, 5.619], [8.082, 9.222, 8.897], [2.188, 3.916, 7.988], [7.758, 7.763, 9.69], [10.406, 3.461, 11.322], [8.873, 7.211, 5.371], [7.969, 4.474, 8.365], [9.904, 9.843, 5.359], [2.728, 4.519, 6.573], [5.258, 6.646, 14.976], [0.227, 0.651, 5.9], [0.451, 7.987, 6.741], [4.494, 1.259, 5.437], [0.597, 3.404, 16.395], [9.002, 10.295, 9.742], [8.197, 5.003, 9.876], [2.557, 8.301, 9.391], [1.413, 1.485, 9.874], [5.001, 8.782, 12.549], [8.563, 2.838, 5.977], [0.89, 2.572, 12.23], [8.208, 5.837, 5.948], [7.164, 1.767, 9.921], [2.876, 1.287, 7.524], [3.056, 1.258, 11.927], [8.455, 3.114, 7.591], [5.592, 3.574, 5.843], [3.186, 5.275, 10.022], [9.53, 8.482, 6.187], [0.432, 0.506, 7.516], [6.58, 5.996, 5.9], [1.726, 0.815, 5.238], [5.828, 5.863, 10.489], [4.114, 5.325, 6.834], [0.811, 6.047, 8.527], [7.326, 1.817, 5.562], [7.407, 6.342, 10.468], [0.572, 0.024, 12.038], [1.489, 1.23, 11.507], [3.913, 7.84, 11.959], [1.43, 6.865, 7.275], [4.489, 1.817, 11.418], [1.761, 5.754, 6.124], [4.24, 5.696, 14.21], [0.793, 4.319, 10.322], [8.563, 4.352, 5.292], [1.282, 7.866, 10.249], [5.712, 1.647, 7.676], [3.857, 7.978, 10.348], [5.797, 2.002, 6.105], [6.719, 10.297, 13.97], [2.737, 7.598, 7.905], [9.898, 2.016, 5.596], [8.197, 3.139, 20.949], [9.671, 10.138, 22.333], [3.369, 8.66, 15.165], [9.672, 3.138, 22.333], [1.833, 8.388, 21.23], [9.257, 8.169, 19.153], [0.466, 4.886, 22.701], [2.946, 6.638, 20.946], [9.44, 9.37, 13.728], [5.667, 6.64, 20.752], [8.525, 1.39, 22.762], [3.274, 4.888, 22.76], [8.195, 6.642, 20.949], [4.63, 4.152, 14.311], [0.86, 3.16, 18.456], [4.614, 7.971, 16.435], [0.466, 8.389, 22.704], [4.414, 1.31, 18.864], [5.666, 10.139, 20.752], [3.014, 0.963, 17.389], [2.91, 3.056, 17.917], [0.234, 6.821, 18.642], [0.42, 3.138, 20.745], [5.714, 1.388, 22.708], [2.948, 3.139, 20.945], [8.526, 8.391, 22.762], [4.42, 3.137, 22.336], [6.864, 1.832, 19.084], [7.084, 1.39, 21.237], [3.273, 1.389, 22.759], [4.231, 9.746, 17.519], [1.397, 0.839, 16.056], [7.085, 4.889, 21.235], [2.698, 6.127, 14.622], [7.798, 8.051, 17.635], [9.812, 10.268, 18.883], [0.417, 10.137, 20.746], [4.353, 5.196, 19.092], [0.418, 6.639, 20.747], [8.527, 4.891, 22.761], [9.781, 5.063, 16.116], [7.082, 8.39, 21.239], [1.836, 4.887, 21.23], [1.439, 1.174, 18.935], [0.062, 10.021, 15.33], [5.597, 2.7, 15.36], [9.693, 4.474, 18.348], [4.417, 10.138, 22.336], [1.425, 8.289, 19.056], [5.938, 3.486, 17.146], [1.682, 5.104, 19.075], [4.857, 3.283, 18.815], [1.834, 1.389, 21.229], [9.671, 6.639, 22.333], [9.734, 9.525, 16.99], [5.715, 4.888, 22.706], [8.929, 6.557, 17.103], [4.418, 6.637, 22.336], [5.67, 3.138, 20.751], [5.977, 0.218, 18.081], [6.877, 4.778, 19.164], [2.432, 7.95, 12.629], [3.273, 8.388, 22.758], [3.323, 6.557, 17.211], [0.466, 1.389, 22.701], [9.483, 1.779, 18.459], [6.086, 7.272, 18.221], [9.735, 1.461, 14.978], [8.001, 3.29, 18.168], [2.945, 10.139, 20.946], [8.194, 10.14, 20.949], [5.714, 8.388, 22.711], [6.667, 1.003, 16.37], [5.699, 6.05, 19.148], [7.097, 1.122, 13.168], [2.27, 6.246, 16.137], [5.569, 1.124, 12.407], [2.352, 7.902, 14.301], [4.213, 6.087, 12.394], [8.456, 2.35, 15.063], [7.704, 9.886, 18.578], [1.163, 7.684, 11.704], [6.539, 8.969, 16.304], [8.395, 3.505, 16.158], [0.875, 6.162, 16.716], [0.47, 2.064, 15.706], [10.256, 8.055, 13.718], [7.918, 6.442, 12.006], [3.072, 5.668, 18.456], [7.236, 2.361, 14.125], [8.382, 0.744, 12.106], [0.871, 8.257, 14.738], [9.628, 10.38, 12.59], [6.721, 10.241, 15.446], [10.404, 7.115, 12.456], [5.582, 10.072, 13.005]]}, "structure_after_r2SCAN": {"cell_angstrom": [10.5, 10.5, 28.0], "elements": "O O O Si O Si Si Si Si O O O Si O O Si O O Si O Si O O Si O Si O Si O Si O O O O O Si O O Si O Si O O O O O O Si O O O O O O O Si O Si Si Si Si O Si O O O O O Si O O O O Hf O Hf Hf O O O O O O O O O Hf Hf O O O Hf O Hf O O O O Hf O Hf O O O Hf O Hf Hf O O O O Hf Hf Hf O Hf Hf O Hf O O O Hf Hf Hf O O O Hf O Hf O O O O O O O O Hf O O O O Be Be Be O Be O Be O Be O O O Be Be O Be O O O Be Be O Be", "tags": "101001111001011111000011000010001111110101010010000100011110101101010100221221221222211121211122222122112111212212211112111122121221112121111222111111111111111111111111", "positions_angstrom": [[4.636, 3.543, 11.313], [8.64, 5.703, 7.518], [2.409, 9.852, 9.042], [5.654, 4.928, 6.708], [6.681, 10.021, 8.818], [6.04, 0.981, 9.074], [9.327, 6.034, 12.749], [4.52, 5.132, 10.962], [1.797, 4.924, 9.227], [6.353, 4.644, 8.155], [8.553, 8.902, 7.4], [9.675, 4.533, 12.29], [1.719, 0.686, 8.499], [4.14, 1.756, 15.748], [9.292, 6.056, 14.351], [8.559, 1.209, 10.511], [4.703, 1.179, 9.949], [9.499, 2.515, 10.434], [2.967, 1.622, 5.93], [2.766, 3.223, 5.619], [8.082, 9.222, 8.897], [2.188, 3.916, 7.988], [7.781, 7.772, 9.675], [10.424, 3.503, 11.322], [8.873, 7.211, 5.371], [7.969, 4.474, 8.365], [9.904, 9.843, 5.359], [2.728, 4.519, 6.573], [5.351, 6.769, 14.916], [0.227, 0.651, 5.9], [0.451, 7.987, 6.741], [4.494, 1.259, 5.437], [0.664, 3.535, 16.34], [9.006, 10.316, 9.723], [8.214, 5.007, 9.872], [2.584, 8.306, 9.38], [1.418, 1.494, 9.87], [5.103, 8.863, 12.463], [8.563, 2.838, 5.977], [0.881, 2.59, 12.233], [8.208, 5.837, 5.948], [7.186, 1.788, 9.891], [2.876, 1.287, 7.524], [3.072, 1.329, 11.92], [8.455, 3.114, 7.591], [5.592, 3.574, 5.843], [3.222, 5.325, 9.992], [9.53, 8.482, 6.187], [0.432, 0.506, 7.516], [6.58, 5.996, 5.9], [1.726, 0.815, 5.238], [5.866, 5.901, 10.473], [4.114, 5.325, 6.834], [0.811, 6.047, 8.527], [7.326, 1.817, 5.562], [7.445, 6.359, 10.459], [0.603, 0.048, 12.044], [1.506, 1.264, 11.506], [3.993, 7.922, 11.91], [1.43, 6.865, 7.275], [4.508, 1.878, 11.406], [1.761, 5.754, 6.124], [4.322, 5.816, 14.17], [0.859, 4.329, 10.341], [8.563, 4.352, 5.292], [1.334, 7.835, 10.248], [5.712, 1.647, 7.676], [3.916, 8.027, 10.298], [5.797, 2.002, 6.105], [6.758, 10.407, 13.95], [2.737, 7.598, 7.905], [9.898, 2.016, 5.596], [8.29, 3.342, 20.881], [9.764, 10.341, 22.266], [3.504, 8.824, 15.06], [9.766, 3.341, 22.266], [1.927, 8.591, 21.163], [9.337, 8.359, 19.122], [0.56, 5.089, 22.633], [3.04, 6.841, 20.878], [9.464, 9.438, 13.736], [5.761, 6.843, 20.684], [8.619, 1.592, 22.694], [3.368, 5.091, 22.692], [8.288, 6.844, 20.882], [4.707, 4.274, 14.254], [0.954, 3.34, 18.398], [4.715, 8.132, 16.357], [0.559, 8.592, 22.636], [4.477, 1.49, 18.81], [5.76, 10.341, 20.685], [3.099, 1.131, 17.318], [2.993, 3.243, 17.848], [0.321, 7.02, 18.579], [0.513, 3.34, 20.678], [5.808, 1.591, 22.641], [3.042, 3.341, 20.878], [8.619, 8.593, 22.695], [4.514, 3.34, 22.268], [6.924, 2.008, 19.033], [7.177, 1.592, 21.17], [3.366, 1.592, 22.691], [4.315, 9.916, 17.448], [1.468, 0.978, 16.01], [7.179, 5.092, 21.168], [2.788, 6.26, 14.582], [7.895, 8.225, 17.589], [9.917, 10.424, 18.832], [0.511, 10.34, 20.679], [4.438, 5.384, 19.048], [0.511, 6.842, 20.679], [8.62, 5.094, 22.693], [9.856, 5.207, 16.106], [7.175, 8.592, 21.171], [1.929, 5.089, 21.163], [1.533, 1.365, 18.872], [0.138, 10.161, 15.276], [5.68, 2.831, 15.322], [9.772, 4.627, 18.281], [4.511, 10.341, 22.269], [1.479, 8.521, 18.96], [6.002, 3.645, 17.091], [1.774, 5.306, 19.014], [4.926, 3.466, 18.761], [1.928, 1.592, 21.162], [9.764, 6.842, 22.266], [9.825, 9.665, 16.937], [5.808, 5.09, 22.638], [9.05, 6.737, 17.088], [4.512, 6.84, 22.268], [5.763, 3.34, 20.684], [6.038, 0.368, 18.09], [6.97, 4.968, 19.094], [2.518, 8.061, 12.585], [3.366, 8.591, 22.69], [3.41, 6.741, 17.154], [0.559, 1.592, 22.634], [9.561, 1.937, 18.431], [6.177, 7.454, 18.175], [9.802, 1.594, 14.92], [8.079, 3.437, 18.123], [3.039, 10.341, 20.878], [8.288, 10.342, 20.882], [5.807, 8.591, 22.643], [6.704, 1.141, 16.346], [5.792, 6.232, 19.092], [7.142, 1.221, 13.142], [2.358, 6.394, 16.09], [5.602, 1.21, 12.389], [2.456, 8.064, 14.246], [4.268, 6.177, 12.354], [8.532, 2.491, 15.003], [7.794, 10.063, 18.516], [1.23, 7.742, 11.712], [6.639, 9.094, 16.239], [8.466, 3.63, 16.11], [0.969, 6.287, 16.662], [0.534, 2.193, 15.656], [10.323, 8.15, 13.73], [7.974, 6.494, 11.984], [3.164, 5.857, 18.402], [7.31, 2.473, 14.069], [8.415, 0.798, 12.082], [0.982, 8.407, 14.693], [9.644, 10.426, 12.581], [6.785, 10.386, 15.425], [10.47, 7.202, 12.468], [5.636, 10.159, 12.976]]}, "run_times": ["melt and quench of 2 cells with the learned potential PET-MAD, 64 runs (168 atoms): 2,757 to 4,748 s each on 4 vCPUs (AMD EPYC, Intel Xeon).", "r²SCAN relaxation, 128 runs (168 atoms): 110 to 756 s each on 16 vCPUs (AMD EPYC, Intel Xeon).", "HSE06 single point, 4 runs (168 atoms): 396 to 638 s each on 16 vCPUs (AMD EPYC, Intel Xeon)."]}